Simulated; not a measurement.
{"formula": "Sr2BiAlS5", "space_group": "Cmc2_1", "property": "electric field gradients and quadrupole couplings", "method": {"name": "r²SCAN", "program": "dft", "known_error": "In our tests on 74 crystals, 83 quadrupole couplings of various elements lay typically 10% from the measured ones, and within 25% four times in five, though small ones can be far off."}, "notes": ["The gradients are for atoms at rest. Vzz is the tensor's principal value of largest size. A coupling is the size of eQVzz/h, for the isotope's tabulated quadrupole moment Q (Stone, IAEA, INDC(NDS)-0833, 2021, and for Bi arXiv:2503.19488). A site's number counts its element's sites in the structure's order. The gradients are calculated with harder PAW data than usual, which can change the gradients at elements other than Bi by about a tenth.", "Spin–orbit coupling is left out, which can move the gradients at and beside Bi. In our tests it moved some heavy elements' by next to nothing, and Bi's in Bi₂Se₃ by over half.", "The remaining notes are on the crystal's structure and ground state.", "Without spin–orbit coupling, the gap in r²SCAN of a compound of Pb, Bi or Po can be far wider than the real one, as it is in PbTe and Bi₂Te₃.", "With spin–orbit coupling a gap in r²SCAN is usually too narrow, so it needn't be nearer the real one than the gap without."], "caution": "Some of these results are doubtful; see the notes after them.", "structure": {"cell": {"a": 3.971, "b": 17.741, "c": 12.581}, "sites": [["Sr", "4a", 0, 0.1115, 0], ["Sr", "4a", 0, 0.1262, 0.3504], ["Bi", "4a", 0, 0.2032, 0.646], ["Al", "4a", 0, 0.4505, 0.263], ["S", "4a", 0, 0.0245, 0.6716], ["S", "4a", 0, 0.2867, 0.9951], ["S", "4a", 0, 0.3271, 0.31], ["S", "4a", 0, 0.3484, 0.6729], ["S", "4a", 0, 0.4919, 0.9184]], "relaxed_in": "r²SCAN", "starting_structure": "a calculated one from the Alexandria database"}, "values": {"sites": {"Sr1": {"Vzz_1e21_V_per_m2": -3.08, "asymmetry": 0.18, "isotope": "87Sr", "quadrupole_coupling_size_MHz": 22.7, "highest_NQR_line_MHz": 3.78}, "Sr2": {"Vzz_1e21_V_per_m2": -3.09, "asymmetry": 0.92, "isotope": "87Sr", "quadrupole_coupling_size_MHz": 22.8, "highest_NQR_line_MHz": 3.53}, "Bi": {"Vzz_1e21_V_per_m2": -20.7, "asymmetry": 0.19, "Vzz_axis": "towards a neighbouring S", "isotope": "209Bi", "quadrupole_coupling_size_MHz": 211, "highest_NQR_line_MHz": 35.1}, "Al": {"Vzz_1e21_V_per_m2": -1.39, "asymmetry": 0.42, "isotope": "27Al", "quadrupole_coupling_size_MHz": 4.93, "highest_NQR_line_MHz": 1.43}, "S1": {"Vzz_1e21_V_per_m2": 7.77, "asymmetry": 0.2, "isotope": "33S", "quadrupole_coupling_size_MHz": 13.0, "highest_NQR_line_MHz": 6.56}, "S2": {"Vzz_1e21_V_per_m2": -7.83, "asymmetry": 0.19, "isotope": "33S", "quadrupole_coupling_size_MHz": 13.1, "highest_NQR_line_MHz": 6.61}, "S3": {"Vzz_1e21_V_per_m2": -1.92, "asymmetry": 0.22, "isotope": "33S", "quadrupole_coupling_size_MHz": 3.22, "highest_NQR_line_MHz": 1.62}, "S4": {"Vzz_1e21_V_per_m2": 9.56, "asymmetry": 0.27, "isotope": "33S", "quadrupole_coupling_size_MHz": 16.0, "highest_NQR_line_MHz": 8.12}, "S5": {"Vzz_1e21_V_per_m2": 4.02, "asymmetry": 0.41, "isotope": "33S", "quadrupole_coupling_size_MHz": 6.74, "highest_NQR_line_MHz": 3.47}}}, "ground_state": {"method": "r²SCAN", "program": "dft", "energy_above_hull_meV_per_atom": 12, "magnetic_order": "none"}, "notes_on_the_results": {"notes": ["By Löwdin's projections, Bi's p orbital along the axis of Vzz holds 0.73 electrons, and the two across it 0.70 each on average. These counts move charge from anions to cations, so they compare only between sites with like neighbours, and to about 0.03 electron. In our tests an imbalance of under 0.2 electron followed the gradient poorly.", "Where the asymmetry is near 1, Vzz's sign and axis say little."]}, "run_times": {"this_property": ["r²SCAN single point with electric field gradients (18 atoms, 120 k-points, 800 eV cutoff): 29 s on 16 vCPUs (AMD EPYC).", "r²SCAN single point (18 atoms, 120 k-points): 17 s on 16 vCPUs (AMD EPYC).", "Together these used 12 vCPU-minutes."]}}